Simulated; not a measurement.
{"formula": "Y6Ru2Cu", "space_group": "Immm", "property": "Bader charges", "method": {"name": "r²SCAN, with Bader's analysis of the density", "program": "our DFT code", "known_error": "In our tests on over 100 crystals, our DFT code's and VASP's mean charges of an element differed by 0.01 e in the median, and by about 0.3 e at most, in perchlorates, where our DFT code's match a calculation with all the electrons."}, "notes": ["Sites are numbered by element in the order of the structure's list, and are given only where an element's atoms differ by 0.05 e or more.", "A Bader charge is not an oxidation state: in a salt it's usually smaller, and in an alloy it also counts how the atoms share the space.", "Our own script averages the atoms' charges, and gives any maximum of the density on a bond between two like atoms of a non-metal or metalloid to those atoms.", "Electrons between the atoms, as in an electride, count as an atom's unless the density has a maximum there."], "values": {"mean_charges_e": {"Y": 1.14, "Ru": -2.43, "Cu": -1.96}, "charges_of_unlike_sites_e": {"Y1": 1.18, "Y2": 1.01, "Y3": 1.22, "Ru1": -2.47, "Ru2": -2.4, "Cu1": -1.74, "Cu2": -2.18}, "mean_basin_volumes_Å3": {"Y": 21.0, "Ru": 32.4, "Cu": 34.1}}, "structure": {"cell": {"a": 9.44, "b": 9.386, "c": 10.16}, "sites": [["Y", "8l", 0, 0.1824, 0.1711], ["Y", "8m", 0.3098, 0, 0.246], ["Y", "8n", 0.3224, 0.2737, 0], ["Ru", "4e", 0.1831, 0, 0], ["Ru", "4i", 0, 0, 0.3772], ["Cu", "2b", 0, 0.5, 0.5], ["Cu", "2d", 0.5, 0, 0.5]], "relaxed_in": "r²SCAN", "starting_structure": "a calculated one from the Alexandria database"}, "ground_state": {"method": "r²SCAN", "program": "our DFT code", "energy_above_hull_meV_per_atom": 72, "magnetic_order": "none"}, "run_times": {"this_property": ["Our DFT code, r²SCAN single point with Bader charges (18 atoms, 192 k-points): 34 s on 16 vCPUs (Intel Xeon)."]}}